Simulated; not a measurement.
{"formula": "Mn3NiAs4", "space_group": "P2/m", "property": "relaxed structure and formation energy", "method": {"name": "r²SCAN", "program": "dft", "known_error": "On magnetic metals in our tests, it missed measured formation enthalpies by 0.08 eV per atom and volumes by 2% on average. Its competing phases and elements may have used any of our builds. Put on one zero, their energies agreed within 0.13 meV per atom in nine of ten, but about one magnetic run in fifty ended in another state."}, "notes": ["A learned potential took the relaxation's first steps, and DFT finished it. No distortion of lower symmetry was looked for, except any that an order of spins or orbitals brings, so the crystal may be unstable against one.", "The hull is built from a list of measured and predicted phases of these elements, in the same method. Most of those were relaxed by a learned potential and then loosely by DFT, which in a few left the potential's cell as it was.", "In our tests the cohesive energies of 22 transition metals missed by 0.4 eV per atom on average, and a compound carries its elements' errors in proportion.", "The states at the Fermi level are averaged over about 0.1 eV.", "A label such as Mn1 counts that element's sites, in the structure's order.", "Our list of phases has no other structure of this formula, so none was compared.", "r²SCAN can give a metal moments that are too large, or that the real one lacks, and can choose the wrong order.", "r²SCAN's large moments on Mn made several metals' volumes over 5% too large in our tests."], "caution": "Some of these results are doubtful; see the notes after them.", "values": {"formation_energy_eV_per_atom": -0.359, "energy_above_hull_meV_per_atom": 53, "cohesive_energy_eV_per_atom": 3.59, "band_gap_eV": 0.0, "states_at_fermi_level_per_eV_per_atom": 0.59, "unenhanced_sommerfeld_coefficient_mJ_per_K2_per_mol_of_atoms": 1.39, "density_g_per_cm3": 6.71, "volume_Å3_per_atom": 16.18, "magnetic_order": "ferrimagnetic", "kind_of_order_is_decided_in_this_method": false, "net_moment_μB_per_formula_unit": 9.66, "dimensions_of_bonding": 3, "is_polar": false, "nearest_neighbours_Å": {"Ni–As": 2.47, "Mn–As": 2.5}, "neighbours": {"Mn1": "6 As (4 at 2.57 and 2 at 2.61 Å) and 2 Mn at 2.77 Å [MnAs₆ octahedron]", "Mn2": "6 As (2 at 2.50 and 4 at 2.52 Å) and 2 Mn at 2.77 Å [MnAs₆ octahedron, angles 84 to 96°]", "Mn3": "6 As (2 at 2.54 and 4 at 2.57 Å) and 2 Ni at 2.77 Å [MnAs₆ octahedron]", "Ni": "6 As (2 at 2.47 and 4 at 2.48 Å) and 2 Mn at 2.77 Å [NiAs₆ octahedron, angles 84 to 96°]", "As1": "2 Ni at 2.48 Å and 4 Mn (1 at 2.50, 2 at 2.57 and 1 at 2.61 Å)", "As2": "1 Ni at 2.47 Å and 5 Mn (2 at 2.52, 1 at 2.54 and 2 at 2.57 Å)"}, "shortest_distances_of_other_pairs_Å": {"Ni–Ni": 3.67}, "lowest_mixture_of_other_formulas": [{"formula": "MnAs", "space_group": "P6_3/mmc", "share_of_atoms": 0.583, "formation_energy_eV_per_atom": -0.446, "structure_is_from": "the Materials Project"}, {"formula": "Mn4Ni3As4", "space_group": "P-43m", "share_of_atoms": 0.229, "formation_energy_eV_per_atom": -0.432, "structure_is_from": "our own calculations"}, {"formula": "NiAs2", "space_group": "Pnnm", "share_of_atoms": 0.188, "formation_energy_eV_per_atom": -0.28, "structure_is_from": "the Materials Project"}], "energy_above_that_mixture_meV_per_atom": 53}, "structure": {"cell": {"a": 5.549, "b": 3.669, "c": 6.358, "beta": 90.31}, "sites": [["Mn", "1a", 0, 0, 0], ["Mn", "1d", 0.5, 0, 0], ["Mn", "1f", 0, 0.5, 0.5], ["Ni", "1h", 0.5, 0.5, 0.5], ["As", "2m", 0.2657, 0, 0.6623], ["As", "2n", 0.2588, 0.5, 0.1722]], "relaxed_in": "r²SCAN", "before_relaxation": {"source": "a guess, made by putting other elements into another crystal's structure, and relaxing or resizing it with learned potentials", "space_group": "P2/m", "cell": {"a": 5.642, "b": 3.688, "c": 6.37, "beta": 90.01}, "sites": [["Mn", "1a", 0, 0, 0], ["Mn", "1d", 0.5, 0, 0], ["Mn", "1f", 0, 0.5, 0.5], ["Ni", "1h", 0.5, 0.5, 0.5], ["As", "2m", 0.2699, 0, 0.6591], ["As", "2n", 0.2589, 0.5, 0.1712]]}}, "notes_on_the_results": {"notes": ["Through its 6 As, Mn1 shares faces with 2 Mn, edges with 6 Mn, and corners with 4 Mn (Mn–As–Mn 129°) and 8 Ni. Through its 6 As, Mn2 shares faces with 2 Mn, edges with 2 Mn and 4 Ni, and corners with 12 Mn (Mn–As–Mn 129 to 131°). Through its 6 As, Mn3 shares faces with 2 Ni, edges with 6 Mn, and corners with 8 Mn (Mn–As–Mn 130 to 131°) and 4 Ni. Through its 6 As, Ni shares faces with 2 Mn, edges with 4 Mn and 2 Ni, and corners with 12 Mn.", "The formation energy is relative to antiferromagnetic δ-Mn (lower in r²SCAN than its usual form), ferromagnetic fcc Ni and black As (not its usual form).", "The relaxed crystal is itself among the listed phases, one built by analogy with a form of Fe₃NiAs₄.", "The magnetic order is undecided, since the lowest states are too close to rank with confidence."]}, "run_times": {"relaxation_and_ground_state": ["The learned potential PET-OMat, first guess at the structure, which DFT may not use (8 atoms): 7 s on 4 vCPUs (Intel Xeon).", "r²SCAN single point (8 atoms, 80 k-points, spin-polarised): 2.6 min on 4 vCPUs (AMD EPYC).", "r²SCAN single point (8 atoms, 324 k-points, spin-polarised, light settings): 36 s on 16 vCPUs (AMD EPYC).", "r²SCAN relaxation, 4 runs (spin-polarised): from 11 s (8 atoms, 280 k-points, 2 steps) to 52 s (16 atoms, 150 k-points, 6 steps) on 16 vCPUs (AMD EPYC), summing to 1.9 min.", "r²SCAN single point, 24 runs (spin-polarised): from 8 s (8 atoms, 324 k-points, light settings) to 42 s (16 atoms, 180 k-points, light settings) on 16 vCPUs, summing to 7.2 min.", "r²SCAN single point with band energies (8 atoms, 672 k-points, bands at 454 k-points, spin-polarised): 39 s on 16 vCPUs (AMD EPYC).", "Together these used 3.0 vCPU-hours."]}}